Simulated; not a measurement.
{"formula": "ZrPd6Si4", "space_group": "P-6m2", "property": "plasma frequency and Fermi velocity", "method": {"name": "r²SCAN", "program": "The DFT code and BoltzTraP2 26.3.1", "known_error": "In our tests on 28 metals, its plasma frequencies missed the measured ones by 13% in the median and were mostly too high, most of all in the magnets Fe and FeSn, at 1.7 and 2.6 times the measured."}, "notes": ["BoltzTraP2 interpolated the bands from 273 irreducible k-points. The sums over the Fermi surface are at 300 K, without spin–orbit coupling. The plasma frequency is Drude's, unscreened. All electrons are taken to have one mean free path λ, which isn't calculated. Correlations that make electrons heavier are left out."], "structure": {"cell": {"a": 7.123, "c": 3.735}, "sites": [["Zr", "1a", 0, 0, 0], ["Pd", "3j", 0.5345, 0.4655, 0], ["Pd", "3k", 0.1955, 0.8045, 0.5], ["Si", "1c", "1/3", "2/3", 0], ["Si", "3k", 0.8127, 0.1873, 0.5]], "relaxed_in": "r²SCAN", "starting_structure": "a calculated one from the Alexandria database"}, "values": {"plasma_frequency_eV": 2.96, "rms_fermi_velocity_1e5_m_per_s": 3.18, "resistivity_times_mean_free_path_1e-16_ohm_m2": 20.6, "lowest_plasma_frequency_eV": 2.64, "highest_plasma_frequency_eV": 3.5, "resistivity_times_mean_free_path_along_best_axis_1e-16_ohm_m2": 13.0, "resistivity_times_mean_free_path_along_worst_axis_1e-16_ohm_m2": 29.1}, "ground_state": {"method": "r²SCAN", "program": "dft", "energy_above_hull_meV_per_atom": 33, "magnetic_order": "none"}, "notes_on_the_results": {"notes": ["The plasma frequency is 2.64 eV in the ab plane and 3.50 along c, with a root mean square of 2.96. On their own k-mesh, these sums have 0.49 states per eV and atom at the Fermi level.", "The resistivity times λ is 29.1 × 10⁻¹⁶ Ω m² in the ab plane and 13.0 along c, with a harmonic mean of 20.6."]}, "run_times": {"this_property": ["r²SCAN single point with band energies (11 atoms, 396 k-points, bands at 56 k-points): 26 s on 4 vCPUs (AMD EPYC).", "r²SCAN single point with band energies, 4 runs (11 atoms, 396 k-points): from 13 s (bands at 120 k-points) to 28 s (bands at 273 k-points) on 16 vCPUs (AMD EPYC), summing to 79 s.", "BoltzTraP2, band interpolation and Boltzmann transport, 3 runs (11 atoms, 6 bands): from 4 s (56 irreducible k-points) to 5 s (273 irreducible k-points) on 4 vCPUs (AMD EPYC), summing to 13 s.", "Together these used 24 vCPU-minutes."]}}